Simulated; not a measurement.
{"material": "PtSTe on SnS", "family": "stacked monolayers of unlike semiconductors", "design": {"first": "SnS", "second": "PtSTe"}, "what": "The band offsets of one monolayer on another. The barrier for an electron is the second sheet's conduction edge less the first's, and for a hole the first's valence edge less the second's. Where a sheet's two faces are of different elements, the one named last faces the other sheet. A polar sheet's free structure may be given either way up. No sheet's stability was tested. Structures are Cartesian, in Å.", "method": "The programs are VASP 6.6.1 (our patched build r9) and our DFT code, both without spin polarisation. Each free sheet is relaxed in r²SCAN+rVV10 in VASP, within its structure type, after a rough relaxation in PBEsol. Its band edges against the vacuum are from HSE06 in VASP, plus a shift by spin–orbit coupling. Its r²SCAN edges, which are given for comparison, are also VASP's, without the coupling. For SnS, the spin–orbit shift is from r²SCAN in VASP. For PtSTe, the spin–orbit shift is from r²SCAN in VASP. The rise in the vacuum level across PtSTe is from HSE06 in VASP, without the coupling. A slightly strained common cell gives the spacing, the binding and the dipole that joining makes, which is added to the offsets. The stack is relaxed in r²SCAN+rVV10 in VASP, with no dipole correction, and then in our DFT code, with a dipole correction, to forces of 0.03 eV/Å. Its binding and dipole are from single points in r²SCAN+rVV10 in our DFT code, with a dipole correction and without spin–orbit coupling. The common cell stands for a twisted or incommensurate stack, on which the spacing and binding depend. The sheets' mixing of states and screening of each other are left out, as are excitons, and an alloy is one ordered cell. The check against measurements used only VASP, with spin–orbit shifts from r²SCAN, so the steps in our DFT code are untested against measurement.", "check_against_measurements": {"summary": "No barrier for electrons was scored against a measurement in this family. Five between dichalcogenides of Mo, W or Pt were missed by 0.07 eV on average (Baranowski 2017, Li 2021, Catanzaro 2023, Zhao 2024, Zhang 2025). The one that was found for another sheet, from MoS₂ into BN, is converted from two measurements for holes that disagree (Xing 2020, Huberich 2026), and the calculation is 1.3 eV under their mean. The barrier for holes failed its check, mostly through doubtful measurements that it missed by up to 2.8 eV, as from WSe₂ into SnS₂ (Zribi 2019). It was 0.4 to 0.5 eV too small into BN from three dichalcogenides (Ulstrup 2019, Sushko 2020, Magorrian 2022), and 0.4 too large from MoSe₂ into PbI₂ (Xiao 2020). From WS₂ into GaS it is 0.97 eV, against 0.58 for stoichiometric GaS and 0.92 for a sulphur-poor film (Lu 2021). The least change below is a guess from those misses. No binding energy was checked.", "properties": {"barrier for electrons": {"bar": "unchecked", "least_change_taken_as_resolved": "0.6 eV"}}, "failed": {"barrier for holes": "an error in a change of 1.12 eV, against a bar of 0.35 and 1.07 for predicting no change, mostly through three doubtful measurements among nine"}}, "caution": "Some of these results are doubtful; see the notes after them.", "first": {"name": "SnS", "formula": "SnS", "structure_type": "puckered, like black phosphorus", "edges_against_the_facing_vacuum_eV": {"r2SCAN": {"valence": -4.925, "conduction": -3.03}, "HSE06": {"valence": -5.128, "conduction": -2.912}, "HSE06_with_spin_orbit_shift": {"valence": -5.123, "conduction": -2.997}}, "edges_in_this_cell's_zone": ["0.56 Å⁻¹ from Γ", "0.66 Å⁻¹ from Γ"], "gap_eV": 2.126, "least_direct_gap_eV": 2.324, "vacuum_rise_from_far_to_facing_side_eV": -0.0, "before_relaxing": {"symbols": ["Sn", "S", "Sn", "S"], "cell": [[4.026, 0.0, 0.0], [0.0, 4.4408, 0.0], [0.0, 0.0, 16.5864]], "positions": [[0.0, 0.177632, 9.5864], [2.013, 2.042768, 9.5864], [2.013, 2.398032, 7.0], [0.0, -0.177632, 7.0]]}, "relaxed": {"symbols": ["Sn", "S", "Sn", "S"], "cell": [[3.966142, 0.0, 0.0], [0.0, 4.347258, 0.0], [0.0, 0.0, 16.953471]], "positions": [[0.0, 0.215361, 9.953471], [1.983071, 1.958268, 9.53263], [1.983071, 2.38899, 7.0], [0.0, 4.131897, 7.420841]]}}, "second": {"name": "PtSTe", "formula": "PtTeS", "structure_type": "octahedra, like CdI₂", "edges_against_the_facing_vacuum_eV": {"r2SCAN": {"valence": -4.989, "conduction": -3.911}, "HSE06": {"valence": -5.158, "conduction": -3.717}, "HSE06_with_spin_orbit_shift": {"valence": -4.976, "conduction": -3.746}}, "edges_in_this_cell's_zone": ["Γ", "K"], "gap_eV": 1.23, "least_direct_gap_eV": 1.786, "vacuum_rise_from_far_to_facing_side_eV": -1.621, "before_relaxing": {"symbols": ["S", "Pt", "Te"], "cell": [[3.4463, 0.0, 0.0], [-1.72315, 2.984583, 0.0], [0.0, 0.0, 17.243592]], "positions": [[-0.0, 1.989722, 7.0], [0.0, 0.0, 8.359818], [1.72315, 0.994861, 10.243592]]}, "relaxed": {"symbols": ["S", "Pt", "Te"], "cell": [[3.755893, 0.0, 0.0], [-1.877947, 3.252699, 0.0], [0.0, 0.0, 16.6527]], "positions": [[-0.0, 2.168466, 7.0], [-0.0, 0.0, 8.208981], [1.877947, 1.084233, 9.6527]]}}, "alignment": "type I, with both carriers lowest in PtSTe", "barriers_from_first_into_second_eV": {"electron": -0.74, "hole": -0.156}, "stack": {"principal_strains": [[0.022, 0.0093], [-0.0091, -0.0206]], "spacing_A": 3.44, "rigid_binding_meV_per_A2": 18.79, "rise_of_second_sheet_by_the_dipole_eV": 0.009, "before_relaxing": {"symbols": ["Sn", "S", "Sn", "S", "Sn", "S", "Sn", "S", "Sn", "S", "Sn", "S", "Sn", "S", "Sn", "S", "Sn", "S", "Sn", "S", "Sn", "S", "Sn", "S", "Sn", "S", "Sn", "S", "Sn", "S", "Sn", "S", "S", "Pt", "Te", "S", "Pt", "Te", "S", "Pt", "Te", "S", "Pt", "Te", "S", "Pt", "Te", "S", "Pt", "Te", "S", "Pt", "Te", "S", "Pt", "Te", "S", "Pt", "Te", "S", "Pt", "Te", "S", "Pt", "Te", "S", "Pt", "Te"], "cell": [[9.748642, 0.0, 0.0], [-2.903853, 14.594693, 0.0], [0.0, 0.0, 23.575171]], "positions": [[1.313955, 12.67998, 9.953471], [2.069546, 10.124228, 9.53263], [2.467717, 9.943475, 7.0], [4.934506, 11.036397, 7.420841], [5.332677, 10.855643, 9.953471], [6.088269, 8.299892, 9.53263], [6.48644, 8.119138, 7.0], [-0.795413, 9.21206, 7.420841], [-0.397242, 9.031306, 9.953471], [0.358349, 6.475555, 9.53263], [0.75652, 6.294802, 7.0], [3.223309, 7.387723, 7.420841], [3.62148, 7.20697, 9.953471], [4.377071, 4.651218, 9.53263], [4.775243, 4.470465, 7.0], [7.242031, 5.563387, 7.420841], [7.640202, 5.382633, 9.953471], [8.395794, 2.826882, 9.53263], [8.793965, 2.646128, 7.0], [1.512112, 3.73905, 7.420841], [1.910283, 3.558297, 9.953471], [2.665874, 1.002545, 9.53263], [3.064045, 0.821792, 7.0], [5.530834, 1.914713, 7.420841], [5.929005, 1.73396, 9.953471], [3.780744, 13.772902, 9.53263], [4.178915, 13.592148, 7.0], [9.549556, 0.090377, 7.420841], [-2.704768, 14.504316, 9.953471], [-1.949176, 11.948565, 9.53263], [-1.551005, 11.767811, 7.0], [0.915784, 12.860733, 7.420841], [2.303515, 11.926836, 16.575171], [0.897682, 13.548469, 15.36619], [0.217812, 11.521428, 13.922471], [5.79505, 10.710612, 16.575171], [4.389217, 12.332244, 15.36619], [3.709347, 10.305203, 13.922471], [-0.462057, 9.494387, 16.575171], [-1.86789, 11.11602, 15.36619], [7.200882, 9.088979, 13.922471], [3.029478, 8.278163, 16.575171], [1.623645, 9.899795, 15.36619], [0.943775, 7.872754, 13.922471], [6.521013, 7.061938, 16.575171], [5.11518, 8.683571, 15.36619], [4.43531, 6.65653, 13.922471], [0.263906, 5.845714, 16.575171], [-1.141927, 7.467347, 15.36619], [7.926845, 5.440305, 13.922471], [3.755441, 4.629489, 16.575171], [2.349609, 6.251122, 15.36619], [1.669739, 4.224081, 13.922471], [7.246976, 3.413265, 16.575171], [5.841144, 5.034898, 15.36619], [5.161274, 3.007857, 13.922471], [0.989869, 2.197041, 16.575171], [-0.415963, 3.818673, 15.36619], [8.652809, 1.791632, 13.922471], [4.481404, 0.980816, 16.575171], [3.075572, 2.602449, 15.36619], [2.395702, 0.575408, 13.922471], [5.069086, 14.359285, 16.575171], [6.567107, 1.386224, 15.36619], [2.983384, 13.953876, 13.922471], [-1.18802, 13.14306, 16.575171], [0.31, 0.17, 15.36619], [6.474919, 12.737652, 13.922471]]}, "relaxed": {"symbols": ["Sn", "S", "Sn", "S", "Sn", "S", "Sn", "S", "Sn", "S", "Sn", "S", "Sn", "S", "Sn", "S", "Sn", "S", "Sn", "S", "Sn", "S", "Sn", "S", "Sn", "S", "Sn", "S", "Sn", "S", "Sn", "S", "S", "Pt", "Te", "S", "Pt", "Te", "S", "Pt", "Te", "S", "Pt", "Te", "S", "Pt", "Te", "S", "Pt", "Te", "S", "Pt", "Te", "S", "Pt", "Te", "S", "Pt", "Te", "S", "Pt", "Te", "S", "Pt", "Te", "S", "Pt", "Te"], "cell": [[9.748642, 0.0, 0.0], [-2.903853, 14.594693, 0.0], [0.0, 0.0, 23.160656]], "positions": [[1.373629, 12.664785, 9.958905], [2.058669, 10.070509, 9.681246], [2.482265, 9.897018, 7.133], [4.928534, 10.957045, 7.45934], [5.399057, 10.807175, 9.9919], [6.04109, 8.214412, 9.655682], [6.477755, 8.084439, 7.107479], [-0.828943, 9.142446, 7.487865], [-0.362169, 8.957836, 10.020442], [0.306562, 6.376863, 9.652182], [0.729729, 6.253702, 7.100507], [3.173333, 7.324625, 7.421593], [3.581726, 7.149914, 9.96077], [4.325734, 4.580956, 9.631763], [4.749749, 4.411035, 7.084678], [7.187484, 5.506044, 7.328854], [7.570811, 5.324282, 9.867827], [8.371964, 2.769542, 9.569561], [8.800583, 2.568151, 7.036808], [1.468143, 3.681513, 7.333955], [1.889981, 3.462992, 9.862498], [2.692884, 0.921569, 9.532851], [3.120586, 0.735427, 7.012827], [5.515279, 1.853092, 7.410625], [5.977365, 1.640588, 9.935377], [3.838114, 13.68854, 9.588183], [4.247502, 13.514765, 7.061437], [9.559973, 0.020597, 7.429453], [-2.638661, 14.466918, 9.962794], [-1.908845, 11.894115, 9.666788], [-1.506538, 11.704357, 7.125357], [0.931578, 12.778074, 7.420746], [2.2938, 11.999649, 16.065244], [0.892833, 13.602994, 14.825209], [0.217848, 11.56104, 13.353841], [5.776111, 10.792587, 16.073631], [4.381304, 12.390016, 14.819351], [3.697291, 10.340929, 13.363648], [-0.485695, 9.578679, 16.097839], [-1.878748, 11.175337, 14.838527], [7.197536, 9.134176, 13.371874], [3.019456, 8.368887, 16.124068], [1.614329, 9.963498, 14.865635], [0.962988, 7.918225, 13.401143], [6.519044, 7.150959, 16.133216], [5.110729, 8.753093, 14.874938], [4.461646, 6.692167, 13.438879], [0.256685, 5.917366, 16.136868], [-1.14234, 7.538911, 14.885323], [7.943663, 5.484991, 13.45331], [3.74662, 4.670908, 16.139095], [2.353345, 6.316826, 14.914793], [1.676958, 4.302301, 13.434298], [7.246056, 3.434715, 16.134404], [5.846873, 5.086577, 14.931921], [5.173932, 3.095274, 13.400903], [0.993501, 2.222605, 16.109604], [-0.411172, 3.864628, 14.914504], [8.667012, 1.865599, 13.375673], [4.47514, 1.019766, 16.076411], [3.07597, 2.653736, 14.873104], [2.39938, 0.641302, 13.352862], [5.057197, 14.403806, 16.063255], [6.565164, 1.440715, 14.849724], [2.985949, 14.020672, 13.338177], [-1.196937, 13.197937, 16.063742], [0.307135, 0.222718, 14.840616], [6.481938, 12.7953, 13.340043]]}}, "notes_on_the_results": {"warnings": ["One barrier is too near zero for this method to settle the type of alignment."]}, "run_times": ["relaxation in r²SCAN+rVV10, in our DFT code (68 atoms): 164 s on 16 vCPUs (AMD EPYC).", "single point in r²SCAN+rVV10, in our DFT code (68 atoms): 65 s on 16 vCPUs (Intel Xeon).", "single point in r²SCAN+rVV10, in our DFT code, 2 runs (32 to 36 atoms): 68 to 70 s each on 8 vCPUs (AMD EPYC, Intel Xeon)."]}